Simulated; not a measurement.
{"formula": "CaScZnGa", "space_group": "F-43m", "property": "Bader charges", "method": {"name": "r²SCAN, with Bader's analysis of the density", "program": "our DFT code", "known_error": "In our tests on over 100 crystals, our DFT code's and VASP's mean charges of an element differed by 0.01 e in the median, and by about 0.3 e at most, in perchlorates, where our DFT code's match a calculation with all the electrons."}, "notes": ["A Bader charge is not an oxidation state: in a salt it's usually smaller, and in an alloy it also counts how the atoms share the space.", "Our own script averages the atoms' charges, and gives any maximum of the density on a bond between two like atoms of a non-metal or metalloid to those atoms.", "Electrons between the atoms, as in an electride, count as an atom's unless the density has a maximum there."], "structure": {"cell": {"a": 6.957}, "sites": [["Ca", "4a", 0, 0, 0], ["Sc", "4b", 0.5, 0.5, 0.5], ["Zn", "4c", 0.25, 0.25, 0.25], ["Ga", "4d", 0.75, 0.75, 0.75]], "relaxed_in": "r²SCAN", "starting_structure": "a calculated one from the Alexandria database"}, "values": {"mean_charges_e": {"Ca": 1.28, "Sc": 1.4, "Zn": -1.07, "Ga": -1.62}, "mean_basin_volumes_Å3": {"Ca": 13.4, "Sc": 13.9, "Zn": 26.0, "Ga": 30.8}}, "ground_state": {"method": "r²SCAN", "program": "our DFT code", "energy_above_hull_meV_per_atom": 85, "magnetic_order": "none"}, "repeats": [{"of": "Bader's analysis", "report": ["The program critic2 divided VASP's r²SCAN density of our DFT code's structure among the atoms by Bader's method.", "Bader charges, in e, as each element's mean: Ca +1.28, Sc +1.39, Zn −1.06 and Ga −1.61."]}], "run_times": {"this_property": ["Our DFT code, r²SCAN single point with Bader charges (4 atoms, 14×14×14 k-mesh): 15 s on 4 vCPUs (AMD EPYC)."]}}